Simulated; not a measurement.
{"formula": "SrBiOsO6", "space_group": "P-31c", "property": "plasma frequency and Fermi velocity", "method": {"name": "r²SCAN", "program": "The DFT code and BoltzTraP2 26.3.1", "known_error": "In our tests on 28 metals, its plasma frequencies missed the measured ones by 13% in the median and were mostly too high, most of all in the magnets Fe and FeSn, at 1.7 and 2.6 times the measured."}, "notes": ["BoltzTraP2 interpolated the bands from 656 irreducible k-points. The sums over the Fermi surface are at 300 K, without spin–orbit coupling. The plasma frequency is Drude's, unscreened. All electrons are taken to have one mean free path λ, which isn't calculated. Correlations that make electrons heavier are left out.", "These are the figures of the magnetic order that is given, and can change much with that order.", "The remaining notes are on the crystal's structure and ground state.", "Without a U, r²SCAN can turn an insulating oxide or halide with moments into a metal.", "The magnetic orders were compared without spin–orbit coupling, which is strong on Os, and can change which is lowest.", "r²SCAN can give a metal moments that are too large, or that the real one lacks, and can choose the wrong order."], "caution": "The crystal's structure or ground state is in some doubt; see the notes after the results.", "structure": {"cell": {"a": 5.592, "c": 10.158}, "sites": [["Sr", "2b", 0, 0, 0], ["Bi", "2c", "1/3", "2/3", 0.25], ["Os", "2d", "2/3", "1/3", 0.25], ["O", "12i", 0.0486, 0.3899, 0.6447]], "relaxed_in": "r²SCAN", "starting_structure": "a calculated one from the Alexandria database"}, "values": {"plasma_frequency_eV": 1.29, "rms_fermi_velocity_1e5_m_per_s": 1.44, "resistivity_times_mean_free_path_1e-16_ohm_m2": 47.8, "lowest_plasma_frequency_eV": 0.55, "highest_plasma_frequency_eV": 1.53, "resistivity_times_mean_free_path_along_best_axis_1e-16_ohm_m2": 34.9, "resistivity_times_mean_free_path_along_worst_axis_1e-16_ohm_m2": 185, "spin_polarisation_of_current_percent": 100}, "ground_state": {"method": "r²SCAN", "program": "dft", "energy_above_hull_meV_per_atom": 24, "magnetic_order": "ferromagnetic", "kind_of_order_is_decided_in_this_method": false}, "notes_on_the_results": {"notes": ["The plasma frequency is 1.53 eV in the ab plane and 0.55 along c, with a root mean square of 1.29.", "The resistivity times λ is 34.9 × 10⁻¹⁶ Ω m² in the ab plane and 185 along c, with a harmonic mean of 47.8.", "The mean plasma frequency is 1.29 eV for the majority spin and 0.00 eV for the minority spin, which add in squares. In these sums the two spins have 0.47 and 0.00 states per eV and atom. With one relaxation time, the current's spin polarisation is 100%, in favour of the majority spin.", "The remaining notes are on the crystal's structure and ground state.", "The magnetic order is undecided, since the lowest states are too close to rank with confidence.", "The Os ions lie on a symmetry axis and, by a rough count from the net moment, may have their d level partly filled. Uniform strains that split it led to no clearly lower state, but no run started from a Jahn–Teller distortion that alternates from ion to ion. So r²SCAN could have missed a gap that needs such a distortion, or an order of the orbitals or charges."]}, "run_times": {"this_property": ["r²SCAN single point with band energies, 7 runs (18 atoms, 384 k-points, spin-polarised): from 34 s (bands at 112 k-points) to 1.7 min (bands at 261 k-points) on 16 vCPUs (Intel Xeon), summing to 9.8 min.", "BoltzTraP2, band interpolation and Boltzmann transport, 4 runs (18 atoms, 5 bands): from 2 s (44 irreducible k-points) to 4 s (656 irreducible k-points) on 4 vCPUs (Intel Xeon), summing to 12 s.", "Together these used 2.6 vCPU-hours."]}}